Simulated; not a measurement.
{"formula": "SrCu2O4", "space_group": "I4_1/a", "property": "surface energy and band edges", "of": {"face": "(1 0 1)", "termination": "half a plane of Cu, with Sr at 0.63 Å beneath it as cut"}, "method": {"name": "r²SCAN on a slab, with HSE06 for the band edges that are marked so", "program": "dft", "known_error": "In our tests on ten faces, ionisation energies were on average 0.4 eV off in HSE06 and 0.8 in r²SCAN, and up to 1.1 and 1.7 too low (MgO), and seven faces' affinities 0.3 and 0.4 eV off on average, and up to 0.9 and 1.2; the surface energy is untested."}, "notes": ["The band edges are the crystal's own, and leave out the face's states in the gap.", "The cut leaves half of one plane on each side, and a face that ends in a whole plane can have very different values.", "The cut breaks 18.0 Sr–O (2.54 to 2.60 Å) and 6.0 Cu–O (1.83 Å) bonds per nm², for the two new faces together.", "The slab is bare and stoichiometric. A learned potential (PET-OMat) chose its cut and starting positions, from which r²SCAN relaxed it, with its middle held. A reconstruction may have been missed.", "The remaining notes are on the crystal's structure and ground state.", "In our tests on oxides and fluorides of Cu or Ag that is beyond divalent, the gap in r²SCAN was typically 45 to 65% narrower than HSE06's, which may itself be too wide."], "caution": "Some of these results are doubtful; see the notes after them.", "structure": {"origin_choice": 2, "cell": {"a": 5.954, "c": 9.464}, "sites": [["Sr", "4a", 0, 0.25, 0.125], ["Cu", "8d", 0, 0, 0.5], ["O", "16f", 0.1426, 0.0103, 0.3283]], "relaxed_in": "r²SCAN", "starting_structure": "a calculated one, made by putting other elements into a structure from the Materials Project or the Crystallography Open Database and relaxing it with the learned potential PET-OMat", "slab": {"atoms": 112, "thickness_A": 20.2, "surface_cell": {"a": 6.33, "b": 10.54, "gamma": 94.0}}}, "values": {"surface_energy_J_per_m2": 1.37, "ionisation_energy_eV": 4.44, "electron_affinity_eV": 3.42, "ionisation_energy_hse06_eV": 5.53, "electron_affinity_hse06_eV": 3.22, "gap_at_face_eV": 0.37, "filled_surface_states_above_valence_top_eV": 0.65, "tensile_surface_stress_averaged_over_directions_N_per_m": 0.6, "outer_atoms_move_out_from_slab_middle_A": {"Cu": -0.48}}, "ground_state": {"method": "r²SCAN", "program": "dft", "energy_above_hull_meV_per_atom": 0, "magnetic_order": "none"}, "notes_on_the_results": {"notes": ["Relaxing forms new O–O bonds of 1.40 Å.", "Another cut of this face, which the learned potential puts about as low or lower, wasn't calculated to the end or failed a check."]}, "run_times": {"this_property": ["The learned potential PET-OMat, first guess at the structure, which DFT may not use (14 atoms): 8 s on 4 vCPUs (Intel Xeon).", "The learned potential PET-OMat, screening and relaxations of candidate slabs, 3 runs (at most 128 atoms): from 2.2 min (1 face) to 7.5 min (12 faces) on 16 vCPUs (Intel Xeon), summing to 12 min.", "r²SCAN relaxation in a fixed cell, 9 runs (cell with vacuum): from 50 s (84 atoms, 6 k-points, 4 steps) to 4.4 min (140 atoms, 18 k-points, 5 steps) on 16 vCPUs (AMD EPYC), summing to 23 min.", "r²SCAN single point, 25 runs: from 11 s (28 atoms, 40 k-points) to 9.5 min (112 atoms, 50 k-points, cell with vacuum) on 16 vCPUs (AMD EPYC), summing to 51 min.", "r²SCAN single point, 3 runs: from 12 s (14 atoms, 96 k-points) to 25 s (28 atoms, 96 k-points) on 4 vCPUs (AMD EPYC), summing to 50 s.", "r²SCAN single point with band energies, 4 runs (cell with vacuum): from 2.5 min (112 atoms, 15 k-points, bands at 17 k-points) to 9.3 min (140 atoms, 12 k-points, bands at 14 k-points) on 16 vCPUs (AMD EPYC), summing to 25 min.", "r²SCAN single point with band energies, 2 runs (14 atoms, bands at 1 k-point): 6 s (4×4×4 k-mesh) and 10 s (5×5×5 k-mesh) on 4 vCPUs (AMD EPYC).", "HSE06 single point with band energies (14 atoms, 5×5×5 k-mesh, bands at 1 k-point): 35 s on 16 vCPUs (AMD EPYC).", "HSE06 single point, 4 runs (84 atoms, cell with vacuum): from 45 min (6 k-points) to 2.9 h (8 k-points) on 32 vCPUs (AMD EPYC), summing to 5.2 h.", "Together these used 196 vCPU-hours.", "These runs were for 7 cuts of its faces together."]}}